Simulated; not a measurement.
{"formula": "Rb2ThMo3O12", "space_group": "C2/c", "property": "band gap", "method": {"name": "HSE06, without phonons or spin–orbit coupling, but for the values that name the coupling", "program": "dft"}, "notes": ["The change that spin–orbit coupling makes to the gap is from HSE06 made self-consistent with it.", "Coordinates of k are in the reciprocal axes of the conventional cell."], "values": {"band_gap_eV": 5.04, "gap_type": "direct", "valence_top_at": "zone-boundary point k = (0.5, 0.5, 0)", "conduction_bottom_at": "zone-boundary point k = (0.5, 0.5, 0)", "least_direct_gap_eV": 5.04, "band_gap_with_spin_orbit_eV": 5.04, "least_direct_gap_with_spin_orbit_eV": 5.04}, "structure": {"cell": {"a": 18.274, "b": 12.514, "c": 5.38, "beta": 104.75}, "sites": [["Rb", "8f", 0.1676, 0.122, 0.4299], ["Th", "4e", 0, 0.3754, 0.25], ["Mo", "4e", 0, 0.8476, 0.25], ["Mo", "8f", 0.1518, 0.3958, 0.8938], ["O", "8f", 0.0392, 0.2338, 0.5345], ["O", "8f", 0.0713, 0.4603, 0.6476], ["O", "8f", 0.0723, 0.072, 0.9211], ["O", "8f", 0.1056, 0.3203, 0.0951], ["O", "8f", 0.2017, 0.3071, 0.7581], ["O", "8f", 0.2148, 0.4777, 0.1068]], "relaxed_in": "r²SCAN", "starting_structure": "a measured one from the Crystallography Open Database"}, "ground_state": {"method": "r²SCAN", "program": "dft", "energy_above_hull_meV_per_atom": 0, "band_gap_eV": 4.0, "band_gap_with_spin_orbit_eV": 3.99, "magnetic_order": "none"}, "notes_on_the_results": {"notes": ["The conduction bands are as low at Γ, to within 0.01 eV."], "on_the_method": {"known_error": "In our tests on 35 oxides of early transition metals to which it gave over 4 eV, HSE06's gap was always wider than the measured one, mostly an edge of absorption, by 1.0 eV on average."}}, "run_times": {"this_property": ["HSE06 single point with band energies, 2 runs (36 atoms): 23 s (9 k-points, bands at 1 k-point) and 49 s (12 k-points, bands at 5 k-points) on 16 vCPUs (AMD EPYC).", "HSE06+SOC single point with band energies (36 atoms, 9 k-points, bands at 1 k-point): 91 s on 32 vCPUs (AMD EPYC).", "Together these used 68 vCPU-minutes."]}}